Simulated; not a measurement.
{"formula": "Y10In3Sn3", "space_group": "P-62m", "property": "surface energy and work function", "of": {"face": "(1 0 -1 1)", "termination": "half a plane of YIn, with Y at 0.44 Å beneath it as cut"}, "method": {"name": "r²SCAN on a slab", "program": "dft", "known_error": "In our r²SCAN tests on four faces of Fe and Ni, work functions were 0.25 to 1.0 eV too low, and Fe's mean surface energy matched measurement; other magnets' are untested."}, "notes": ["The slab was started in the crystal's magnetic order, and no other was tried at the face.", "The surface stress is rough: in our test on one face of a metal, it went from 0.8 to 1.9 N/m with the mesh and the thickness.", "The cut leaves half of one plane on each side, and a face that ends in a whole plane can have very different values.", "The slab is bare and stoichiometric. A learned potential (PET-OMat) chose its cut and starting positions, from which r²SCAN relaxed it. A reconstruction may have been missed, and no other thickness was tried.", "The values leave out spin–orbit coupling."], "caution": "The crystal's structure or ground state is in some doubt; see the notes after the results.", "values": {"surface_energy_J_per_m2": 1.19, "work_function_eV": 3.24, "tensile_surface_stress_averaged_over_directions_N_per_m": 0.3, "outer_atoms_move_out_from_slab_middle_A": {"Y": -0.41, "In": -0.3}}, "structure": {"cell": {"a": 8.964, "c": 6.696}, "sites": [["Y", "3f", 0.2404, 0, 0], ["Y", "3g", 0.7603, 0, 0.5], ["Y", "4h", "1/3", "2/3", 0.2462], ["In", "3f", 0.6027, 0, 0], ["Sn", "3g", 0.397, 0, 0.5]], "relaxed_in": "r²SCAN", "starting_structure": "a calculated one from the Alexandria database", "slab": {"atoms": 96, "thickness_A": 15.2, "surface_cell": {"a": 8.96, "b": 20.5, "gamma": 90.0}}}, "ground_state": {"method": "r²SCAN", "program": "dft", "energy_above_hull_meV_per_atom": 0, "magnetic_order": "ferromagnetic"}, "notes_on_the_results": {"notes": ["The cut breaks 19.6 Y–Y (3.40 to 3.98 Å), 12.0 Y–Sn (3.23 to 3.63 Å) and 7.6 Y–In (3.11 to 3.63 Å) bonds per nm², for the two new faces together.", "Another cut of this face gives 1.17 J/m², as the mean of its two sides.", "The remaining notes are on the crystal's structure and ground state.", "DFT often gives a metal weak moments that the real one lacks, so this one's may not be real."]}, "run_times": {"this_property": ["The learned potential PET-OMat, first guess at the structure, which DFT may not use (16 atoms): 10 s on 4 vCPUs (AMD EPYC).", "The learned potential PET-OMat, screening and relaxations of candidate slabs, 3 runs (at most 96 atoms): from 86 s (1 face) to 4.9 min (12 faces) on 16 vCPUs (AMD EPYC), summing to 8.1 min.", "r²SCAN relaxation in a fixed cell, 5 runs (spin-polarised, cell with vacuum): from 4.5 min (32 atoms, 25 k-points, 5 steps) to 30 min (48 atoms, 20 k-points, 6 steps) on 16 vCPUs (Intel Xeon), summing to 68 min.", "r²SCAN relaxation in a fixed cell (96 atoms, 10 k-points, spin-polarised, cell with vacuum, 7 steps): 12 min on 32 vCPUs (AMD EPYC).", "r²SCAN single point, 9 runs (spin-polarised): from 1.9 min (16 atoms, 490 k-points) to 39 min (48 atoms, 35 k-points, cell with vacuum) on 16 vCPUs (Intel Xeon), summing to 1.9 h.", "r²SCAN single point (96 atoms, 21 k-points, spin-polarised, cell with vacuum): 11 min on 32 vCPUs (AMD EPYC).", "Together these used 63 vCPU-hours.", "These runs were for 6 cuts of its faces together."]}}